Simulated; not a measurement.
{"formula": "TaCuGe2", "space_group": "P4/nmm", "property": "orbital make-up of the electronic states", "method": {"name": "r²SCAN, with Löwdin's projections of the states", "program": "our DFT code", "known_error": "In our tests on 61 crystals, our DFT code and VASP agreed within 0.05 eV on a centre and 1 point on a share nine times in ten, but another choice of orbitals often changes a share by 10 to 60% of itself, and typically moves a centre by 0.1 eV, or by 0.3 for an early metal's d and 0.7 for a metal's p."}, "notes": ["Our DFT code projects the states on free atoms' orbitals, made orthogonal by Löwdin's method, and our own script averages over energy, so counts and shares are approximate.", "A shell's centre is the mean energy of the middle 80% of its filled states, over all its element's atoms, and its marks are the means around their 10% and 90% points. Its count includes its share of the bonds, so a formally empty shell has one too.", "Energies are from the Fermi level, and states are counted down to −12 eV, or −17 for Ta 5d, Ge 4s and Ge 4p. A shell may have gaps between its marks, so its centre is a mean and needn't be a level. Weight in a distant band can pull a mark far out, and the centre too.", "Densities of states are of both spins, and are converged to about 5%, except beside narrow peaks and in dips. Those at the Fermi level are averaged over about 0.1 eV, so beside a steep edge they take in its tail.", "The rest of the states lies in shells that aren't named, such as most elements' outer s, or in no orbital, as between the atoms. Most metals' empty p shells aren't projected on, so their neighbours' counts and shares take in part of that weight.", "These states are calculated without spin–orbit coupling, which would split Ta 5d."], "structure": {"origin_choice": 2, "cell": {"a": 3.67, "c": 8.945}, "sites": [["Ta", "2c", 0.25, 0.25, 0.2726], ["Cu", "2a", 0.75, 0.25, 0], ["Ge", "2b", 0.75, 0.25, 0.5], ["Ge", "2c", 0.25, 0.25, 0.816]], "relaxed_in": "r²SCAN", "starting_structure": "a calculated one from the Alexandria database"}, "values": {"filled_shells": {"Ta 5d": {"electrons_per_atom": 4.3, "centre_eV": -3.15, "lower_mark_eV": -7.8, "upper_mark_eV": -0.9}, "Cu 3d": {"electrons_per_atom": 9.7, "centre_eV": -3.96, "lower_mark_eV": -5.2, "upper_mark_eV": -2.6}, "Ge 4s": {"electrons_per_atom": 1.3, "centre_eV": -9.79, "lower_mark_eV": -12.5, "upper_mark_eV": -4.6}, "Ge 4p": {"electrons_per_atom": 2.9, "centre_eV": -4.45, "lower_mark_eV": -8.9, "upper_mark_eV": -1.7}}, "states_at_the_fermi_level_per_eV_per_atom": 0.24, "mean_states_per_eV_per_atom_in_ranges_from_the_fermi_level": {"−1.5 to 0 eV": 0.28, "−0.3 to 0 eV": 0.23, "0 to 0.3 eV": 0.28, "0 to 1.5 eV": 0.36}, "shares_at_the_fermi_level_percent": {"Ta 5d": 59, "Ge 4p": 24, "Ge 4s": 6, "Cu 3d": 5, "the rest": 6}, "states_at_the_fermi_level_per_eV_per_atom_of_its_element": {"Ta 5d": 0.56, "Cu 3d": 0.049, "Ge 4s": 0.03, "Ge 4p": 0.11}}, "ground_state": {"method": "r²SCAN", "program": "our DFT code", "energy_above_hull_meV_per_atom": 25, "magnetic_order": "none"}, "notes_on_the_results": {"notes": ["Within 1.5 eV of the Fermi level the density of states, per eV and atom and averaged over about 0.1 eV, is highest (0.60) at −1.35 eV. Within 1.5 eV of the Fermi level it is lowest (0.15) at −0.60 eV."]}, "run_times": {"this_property": ["Our DFT code, r²SCAN single point with density of states (8 atoms, 400 k-points, 2,592-point k-mesh for the density of states): 19 s on 16 vCPUs (AMD EPYC)."]}}